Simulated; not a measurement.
{"material": "amorphous B₆₁Si₂₄H₁₅ at 1.886 g/cm³", "family": "covalent amorphous films", "design": {"base": "B", "second": "H", "second_percent": 15, "third": "Si", "third_percent": 24, "fourth": null, "fourth_percent": 0, "packing": 83}, "nominal_atomic_percent": {"B": 61.0, "H": 15.0, "Si": 24.0}, "method": "One cell of this glass, which learned potentials quenched from the melt and DFT then relaxed. One cell's values scatter about the glass's. Springs hindered gas molecules from forming while it was hot, and where there is Si they also hinder any O from bonding to C or H. The density is an input. So fast a quench leaves far more dangling bonds than a real film has, and the composition may really crystallise or unmix. VASP then calculated the cells in r²SCAN+rVV10 at one k-point, without spin. A cell counts as relaxed if no force is over 0.15 eV/Å. A learned potential proposes how the ions follow a strain or a field, and directions in which it slides are pinned. That can leave one cell's modulus a fifth too high. The moduli are Voigt's averages, an upper bound. Neighbours are counted within 0.4 Å of the sum of their covalent radii but not across four-membered rings, and their means are over the atoms other than hydrogen. The mean bond length averages each kind of bond's median, and leaves out bonds to hydrogen. The formation energy is from the elements' crystals and molecules, whose runs had their own cutoff and k-meshes, with no correction. The electrons' responses are plain r²SCAN's. The spectrum is of independent electrons on a finer mesh, with the empty bands raised by HSE06's shift. The index is at 633 nm, from ε∞ in a finite field, with that spectrum's dispersion. A defect's absorption can pull a cell's index below √ε∞.", "check_against_measurements": {"summary": "Against measurements on deposited films, at their measured densities, this method's mean error, and its root-mean-square error in a change, were: Young's modulus 15% high and 31% (9 cases, and 4 with no value); index 31% high and 76% (10 cases, and 7 with no value); dielectric constant κ 4% low and 23% (13 cases, and 1 with no value). Over amorphous materials of all sorts, they were 1% high and 2% for 50 bond lengths, and 1% high and 13% for 53 coordination numbers. The index did no better than predicting no change. No formation energy or thermal conductivity was compared.", "properties": {"Young's modulus": {"bar": "missed, with an error in a change of 31%, against a bar of 22% and 143% for predicting no change", "least_change_taken_as_resolved": "37%"}, "dielectric constant κ": {"bar": "missed, with an error in a change of 23%, against a bar of 15% and 40% for predicting no change", "least_change_taken_as_resolved": "27%"}, "mean bond length": {"bar": "missed, with an error in a change of 2.7% among films, against a bar of 2% and 22% for predicting no change", "least_change_taken_as_resolved": "4%"}, "mean coordination number": {"bar": "missed, with an error in a change of 13% (15% among films), against a bar of 10% and 69% for predicting no change", "least_change_taken_as_resolved": "17%"}}, "failed": {"refractive index": "an error in a change of 76%, against a bar of 3.5% and 18% for predicting no change"}}, "atoms_in_the_cell": {"B": 69, "H": 17, "Si": 27}, "density_g_per_cm3": 1.886, "youngs_modulus_gpa": 101.024, "mean_coordination": 5.292, "mean_bond_length_angstrom": 1.903, "formation_energy_ev_per_atom": 0.225, "pressure_gpa": -0.412, "bulk_modulus_gpa": 63.357, "shear_modulus_gpa": 40.925, "hse06_gap_between_levels_at_gamma_ev": 0.455, "failures": ["It gave no response to a field. Its ε∞ was very uneven or far too large, as a level in the gap can make it, and is left out."], "structure_from_the_learned_potential": {"cubic_cell_side_angstrom": 11.023, "positions_angstrom": {"B": [[8.729, 4.656, 0.17], [5.578, 4.336, 3.029], [1.355, 6.924, 3.348], [5.321, 0.64, 5.959], [5.55, 5.446, 0.38], [7.048, 4.082, 10.349], [7.139, 5.633, 6.827], [0.195, 1.75, 2.078], [8.268, 3.008, 0.173], [6.524, 4.676, 5.803], [7.134, 3.58, 2.935], [5.622, 8.728, 3.909], [11.022, 9.367, 10.274], [0.576, 1.556, 0.327], [5.316, 3.688, 0.108], [1.835, 2.191, 1.459], [7.224, 8.255, 4.699], [8.115, 11.015, 5.634], [6.772, 6.361, 1.349], [6.588, 2.555, 0.161], [7.4, 5.729, 0.006], [7.154, 9.359, 3.3], [5.419, 5.858, 2.185], [0.855, 10.778, 0.078], [2.146, 8.014, 4.616], [8.352, 9.667, 4.563], [10.671, 0.307, 1.233], [5.811, 10.434, 3.241], [1.399, 4.941, 6.46], [10.662, 5.669, 6.6], [0.427, 8.111, 4.455], [7.426, 0.073, 3.912], [8.329, 5.646, 1.546], [1.197, 8.014, 6.034], [2.002, 5.137, 3.499], [5.582, 0.667, 4.291], [6.908, 1.222, 5.285], [9.9, 10.64, 10.521], [0.765, 9.925, 1.598], [2.918, 0.824, 1.836], [6.836, 0.326, 6.781], [7.327, 9.483, 6.182], [1.619, 1.262, 2.97], [9.899, 5.781, 5.0], [2.046, 10.585, 2.708], [10.89, 4.369, 5.543], [4.837, 10.133, 4.889], [2.867, 5.135, 5.101], [0.311, 0.044, 2.843], [2.565, 6.8, 5.947], [7.788, 6.517, 7.974], [7.066, 5.427, 2.896], [1.455, 4.13, 4.86], [10.645, 6.731, 3.737], [9.035, 10.663, 0.965], [5.803, 8.735, 5.638], [10.625, 7.27, 5.849], [5.721, 2.87, 1.802], [0.178, 8.46, 0.897], [0.118, 4.911, 3.839], [2.891, 6.559, 4.132], [5.546, 10.118, 6.614], [5.667, 8.671, 7.32], [1.014, 6.624, 6.983], [2.241, 0.968, 0.152], [8.608, 3.857, 1.793], [2.354, 10.438, 0.986], [7.483, 2.532, 1.644], [4.642, 4.365, 1.555]], "H": [[8.76, 9.293, 8.67], [6.341, 1.542, 10.603], [9.466, 9.792, 1.777], [1.784, 4.308, 7.398], [1.254, 8.997, 6.712], [3.227, 9.62, 0.516], [7.133, 0.709, 7.87], [6.967, 4.064, 9.166], [2.926, 1.229, 10.24], [3.479, 7.052, 6.672], [9.656, 0.423, 9.677], [1.185, 6.876, 8.136], [0.079, 2.228, 10.505], [9.777, 8.001, 6.309], [8.98, 2.247, 10.642], [4.473, 3.356, 10.356], [0.512, 9.008, 9.244]], "Si": [[4.815, 1.138, 2.427], [9.913, 7.645, 10.593], [1.952, 2.151, 4.732], [7.426, 7.751, 10.716], [10.219, 3.354, 2.837], [4.209, 2.055, 5.177], [9.753, 2.807, 5.196], [9.955, 0.692, 6.095], [9.565, 5.698, 8.244], [4.236, 6.503, 10.247], [6.036, 7.364, 8.779], [4.45, 7.343, 3.049], [8.079, 8.426, 7.683], [2.831, 9.853, 4.433], [7.8, 6.194, 4.681], [10.422, 9.863, 4.205], [7.473, 3.136, 4.929], [1.116, 0.171, 5.608], [1.549, 7.18, 1.365], [3.652, 8.003, 0.939], [1.893, 5.422, 10.882], [8.017, 0.758, 2.15], [4.778, 4.301, 4.95], [9.626, 7.179, 2.037], [2.591, 4.131, 1.71], [10.51, 5.323, 10.291], [8.081, 8.877, 1.642]]}}, "structure_relaxed_by_dft": {"cubic_cell_side_angstrom": 11.023, "positions_angstrom": {"B": [[8.659, 4.686, 0.206], [5.511, 4.292, 3.066], [1.346, 7.055, 3.301], [5.346, 0.667, 6.026], [5.443, 5.488, 0.441], [7.079, 4.09, 10.351], [7.166, 5.687, 6.624], [0.241, 1.787, 2.04], [8.256, 3.013, 0.19], [6.42, 4.6, 5.82], [7.086, 3.55, 2.975], [5.672, 8.698, 3.893], [11.008, 9.481, 10.163], [0.638, 1.551, 0.296], [5.295, 3.701, 0.099], [1.874, 2.197, 1.448], [7.24, 8.241, 4.621], [8.117, 10.959, 5.722], [6.672, 6.186, 1.454], [6.571, 2.579, 0.142], [7.327, 5.778, 0.055], [7.168, 9.357, 3.268], [5.302, 5.795, 2.257], [0.914, 10.702, 0.113], [2.126, 8.061, 4.62], [8.342, 9.682, 4.565], [10.718, 0.33, 1.236], [5.808, 10.459, 3.262], [1.323, 4.881, 6.442], [10.654, 5.568, 6.599], [0.404, 8.131, 4.427], [7.405, 0.092, 3.968], [8.226, 5.554, 1.665], [1.146, 7.98, 6.042], [1.88, 5.208, 3.453], [5.627, 0.672, 4.342], [6.911, 1.222, 5.42], [9.854, 10.703, 10.529], [0.841, 10.018, 1.708], [2.97, 0.876, 1.888], [6.807, 0.334, 6.882], [7.383, 9.409, 6.173], [1.651, 1.322, 2.986], [9.89, 5.713, 4.955], [2.102, 10.652, 2.783], [10.822, 4.281, 5.515], [4.868, 10.112, 4.882], [2.787, 5.161, 5.098], [0.341, 0.127, 2.868], [2.526, 6.827, 5.929], [7.757, 6.443, 7.911], [6.921, 5.402, 2.991], [1.418, 4.151, 4.81], [10.658, 6.709, 3.736], [9.092, 10.69, 1.037], [5.811, 8.7, 5.622], [10.62, 7.157, 5.757], [5.699, 2.867, 1.803], [0.665, 8.826, 0.587], [0.05, 4.859, 3.832], [2.835, 6.578, 4.131], [5.549, 10.076, 6.613], [5.584, 8.606, 7.261], [0.984, 6.573, 6.962], [2.317, 0.937, 0.166], [8.614, 3.805, 1.786], [2.446, 10.466, 1.088], [7.469, 2.531, 1.66], [4.576, 4.345, 1.556]], "H": [[9.376, 9.028, 8.275], [6.339, 1.572, 10.565], [9.536, 9.78, 1.793], [1.721, 4.221, 7.357], [1.16, 8.945, 6.75], [3.432, 9.749, 0.643], [7.109, 0.654, 7.987], [7.022, 4.087, 9.162], [3.035, 1.184, 10.273], [3.454, 7.061, 6.644], [9.529, 0.481, 9.705], [1.102, 6.836, 8.126], [0.162, 2.226, 10.463], [9.68, 7.898, 6.213], [9.0, 2.262, 10.686], [4.462, 3.387, 10.324], [0.302, 9.091, 9.069]], "Si": [[4.852, 1.136, 2.462], [9.949, 7.804, 10.805], [1.928, 2.195, 4.746], [7.484, 7.789, 10.585], [10.204, 3.285, 2.842], [4.178, 2.03, 5.237], [9.722, 2.687, 5.156], [9.931, 0.664, 6.284], [9.508, 5.645, 8.227], [4.23, 6.577, 10.226], [6.078, 7.383, 8.716], [4.432, 7.369, 3.08], [8.42, 8.271, 7.436], [2.844, 9.896, 4.505], [7.805, 6.228, 4.652], [10.397, 9.895, 4.208], [7.447, 3.089, 4.958], [1.072, 0.205, 5.597], [1.582, 7.287, 1.309], [3.715, 8.105, 0.953], [1.855, 5.489, 10.898], [8.129, 0.822, 2.282], [4.665, 4.268, 4.968], [9.492, 7.032, 2.124], [2.538, 4.144, 1.679], [10.436, 5.481, 10.355], [8.033, 9.01, 1.493]]}}, "run_times": ["melt and quenches on learned NEPs in LAMMPS, and an anneal on PET-MAD-S 1.6, 6 runs (113 to 114 atoms): 7,537 to 7,847 s each on 4 vCPUs (AMD EPYC).", "r²SCAN+rVV10 relaxation in VASP, 6 runs (113 to 114 atoms): 432 to 885 s each on 16 vCPUs (AMD EPYC, Intel Xeon).", "r²SCAN response to a field in VASP, 4 runs (113 atoms): 1,053 to 2,085 s each on 16 vCPUs (AMD EPYC, Intel Xeon).", "r²SCAN+rVV10 force constants in VASP, 3 runs (113 atoms): 537 to 912 s each on 16 vCPUs (AMD EPYC).", "r²SCAN+rVV10 elastic constants in VASP, 6 runs (113 to 114 atoms): 506 to 4,805 s each on 16 vCPUs (AMD EPYC, Intel Xeon).", "HSE06 levels in VASP, 4 runs (113 atoms): 57 to 208 s each on 16 vCPUs (AMD EPYC, Intel Xeon).", "r²SCAN optical spectrum in VASP, 4 runs (113 atoms): 275 to 368 s each on 16 vCPUs (AMD EPYC).", "r²SCAN response to a field in VASP (again, by damped steps, as the Born charges had missed their sum rule) (113 atoms): 1,843 s on 16 vCPUs (Intel Xeon).", "r²SCAN+rVV10 force constants in VASP, with no result: 218 s on 16 vCPUs (Intel Xeon).", "r²SCAN response to a field in VASP (again, by damped steps, as the Born charges had missed their sum rule), with no result: 6,126 s on 16 vCPUs (AMD EPYC)."]}